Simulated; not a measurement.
{"material": "amorphous SiO₂/largely crystalline HfO₂ with an oxide layer of 75% Dy and 25% Sn", "family": "dipole layers between amorphous silica and largely crystalline hafnia", "design": {"dopant": "Dy", "codopant": "Sn", "share": 25}, "added_cations_1e14_per_cm2": {"Dy": 5.44, "Sn": 1.81}, "method": "Learned potentials made this structure. NEP89 quenched the two films, and PET-MAD relaxed them, and then, with every mass set to 25 u, melted the middle of the stack at 5000 K, held it at 3200 K for 4.5 ps, cooled it to 1400 K in 9 ps and then to 100 K, and relaxed it. r²SCAN in our DFT code at 500 eV (PAW, Γ point, dipole correction) then relaxed it for up to 12 steps, towards 0.12 eV/Å. Atoms tagged 0 stayed where the potentials put them, and those tagged 2 moved as one body. The undoped stacks' and crystalline oxides' values were calculated beforehand in our DFT code, with the same PAW files. A threshold shift is the vacuum step of a blank, which is the same stack with a layer of HfO₂, less this stack's. The learned potential is poor for open 4f shells, so it melted Y in place of Dy, and only the DFT relaxation tells the two apart. There Dy is trivalent, with its 4f electrons held in the core, so their levels are left out of the gap.", "check_against_measurements": "This method missed its check: for six elements, differences between mean shifts were 0.32 V off, where 0.25 was allowed and predicting no change gives 0.44. That supports a large change's direction, and not its size. The other quantities are unchecked. Measured with Dy alone, in other stacks: about −0.25 V from a 1 nm cap, of which an unknown share reached the interface (Van Elshocht et al., Journal of Vacuum Science and Technology B 27, 209, 2009). No measured shift was compared for Sn.", "limits": "There is no silicon channel, gate metal or fixed charge, and the layer was put at the interface by hand. The potentials have no explicit long-range electrostatics. PET-MAD's energies favour large dipoles more than r²SCAN's do, so it probably exaggerates differences between layers. The slab's free faces can set its gap. The melt's height is fixed by an assumed volume for each oxide, which the added thickness mostly repeats.", "note": "This is one small glass. Its step scatters from glass to glass by 0.6 to 1.2 V, depending on the layer, so only the mean of many is a prediction. A state's shares are as our DFT code divides it among the atoms, and another division would give other shares.", "caution": "Some of these results are doubtful; see the notes after them.", "zero_of_the_shifts": "The blank only adds HfO₂ to HfO₂, which should shift nothing, yet its vacuum step lies 0.26 ± 0.05 V from that of the stack with no layer, for an unknown cause. So the zero of these shifts is unsure by about that much, and those from the blank were mostly more negative than the measured ones. This layer's mean shift is negative from the blank and positive from the stack with no layer, so the calculation doesn't show which way it moves a threshold.", "threshold_shift_of_all_cells_V": {"mean": -0.245, "standard_error": 0.073, "cells": 123, "mean_from_the_stack_with_no_layer": 0.01}, "r2SCAN": {"vacuum_step_hafnia_less_silica_eV": -0.844, "slab_gap_eV": 3.232, "highest_filled_state_shares": {"O": 0.94, "Si": 0.0, "Hf": 0.05, "Sn": 0.0, "Dy": 0.0}, "lowest_empty_state_shares": {"O": 0.61, "Si": 0.02, "Hf": 0.03, "Sn": 0.32, "Dy": 0.03}, "threshold_shift_V": -0.782, "largest_force_left_eV_per_angstrom": 0.072, "dopants": {"Dy": {"effective_coordination_number": 5.54, "oxygen_bond_angstrom": 2.277, "share_of_its_oxygens_on_Si": 0.41, "share_of_its_oxygens_on_Hf": 0.67}, "Sn": {"effective_coordination_number": 4.59, "oxygen_bond_angstrom": 2.005, "share_of_its_oxygens_on_Si": 0.25, "share_of_its_oxygens_on_Hf": 0.5}}, "Si_O_Si_bridges": 41, "oxygens_on_one_Si": 14, "O_O_bonds": 0}, "structure_from_the_learned_potentials": {"cell_angstrom": [10.5, 10.5, 29.0], "elements": "O O O Si O Si Si Si O O O O O O Si O Si Si O O O O O O Si O Si O O Si Si Si O Si O O O Si Si O O O O O O O O Si O O O Si O Si O O O O O O Si O Si O Si O Si O Si O Si O O O O O O O Hf O O O O O O Hf Hf Hf O Hf O Hf O O Hf O O O O O O O O O O Hf O O Hf O O O O Hf O Hf Hf O O O O Hf O Hf O O Hf O O O Hf Hf O O Hf Hf Hf Hf O Hf Hf O O Hf O O O Sn O Dy Dy Dy O O O Sn Dy O Dy O O Dy O O O", "tags": "101000111111111001111000110001010101111100111011101011100000001001110000112112112122122211111222121211211222112211112222212112211111212222212221111111111111111111111", "positions_angstrom": [[6.422, 6.893, 11.402], [4.009, 0.845, 5.598], [1.619, 1.112, 11.718], [4.506, 9.771, 5.713], [3.148, 3.468, 6.066], [2.521, 4.906, 6.662], [3.581, 5.444, 9.598], [9.323, 2.933, 9.054], [2.991, 8.803, 16.106], [10.002, 5.344, 10.618], [8.22, 8.774, 12.53], [10.299, 9.975, 11.836], [2.046, 5.4, 10.153], [7.106, 9.164, 14.807], [2.56, 7.235, 16.331], [4.399, 2.02, 7.958], [7.486, 9.611, 5.905], [4.413, 2.624, 9.491], [0.928, 7.472, 16.095], [2.901, 2.436, 10.059], [7.857, 0.525, 11.109], [7.993, 0.663, 5.763], [10.472, 0.589, 6.148], [8.596, 8.468, 5.49], [7.126, 1.952, 10.87], [8.56, 6.925, 14.303], [9.773, 7.464, 6.046], [3.448, 8.718, 5.002], [9.188, 4.302, 8.176], [0.626, 0.466, 12.837], [3.411, 1.947, 6.661], [10.458, 4.694, 12.068], [0.634, 7.739, 5.157], [1.468, 2.412, 10.796], [2.069, 1.305, 7.319], [2.98, 6.434, 14.928], [0.832, 6.131, 12.397], [8.79, 9.706, 11.338], [0.85, 6.337, 10.687], [8.166, 2.971, 10.158], [2.666, 6.396, 5.954], [0.243, 10.16, 8.543], [8.928, 8.899, 9.911], [4.632, 4.216, 9.889], [1.05, 3.54, 11.913], [9.349, 5.873, 5.973], [5.666, 9.269, 9.949], [8.461, 8.581, 14.14], [0.749, 7.756, 9.959], [8.902, 1.745, 8.042], [5.682, 1.831, 10.136], [9.834, 4.478, 6.687], [4.056, 6.804, 10.359], [5.939, 2.799, 13.54], [0.276, 2.556, 9.684], [1.863, 9.152, 6.842], [10.144, 7.732, 7.623], [6.03, 9.548, 5.132], [9.42, 3.087, 5.882], [0.948, 4.583, 6.836], [9.185, 1.55, 6.441], [3.348, 5.159, 8.019], [5.52, 7.582, 10.265], [7.209, 9.273, 7.467], [2.166, 7.961, 5.728], [6.899, 2.812, 12.217], [10.248, 8.652, 8.987], [9.798, 9.23, 14.816], [1.078, 0.036, 7.204], [4.611, 9.432, 7.311], [5.838, 8.989, 8.266], [5.655, 7.423, 8.654], [2.84, 4.58, 19.895], [8.963, 4.833, 16.198], [1.576, 4.4, 23.946], [3.041, 2.689, 18.198], [3.726, 3.811, 16.098], [4.015, 0.89, 23.995], [7.23, 9.963, 16.663], [0.572, 9.544, 18.042], [1.611, 2.653, 21.989], [8.148, 4.479, 20.21], [1.575, 0.9, 23.942], [6.827, 7.894, 23.946], [0.368, 0.973, 20.142], [5.452, 4.394, 22.472], [0.204, 4.396, 22.47], [8.12, 6.143, 23.57], [0.367, 4.214, 20.375], [6.901, 2.789, 19.87], [8.236, 8.06, 16.964], [1.922, 6.377, 19.775], [5.911, 9.59, 18.204], [4.017, 4.392, 23.996], [5.452, 0.892, 22.473], [9.265, 0.895, 23.998], [0.786, 3.796, 15.307], [1.613, 9.644, 21.988], [8.534, 9.974, 18.727], [9.268, 4.394, 23.996], [6.052, 5.904, 17.904], [2.888, 8.099, 19.713], [9.584, 2.647, 22.18], [8.483, 6.074, 18.409], [0.381, 7.995, 20.333], [8.119, 9.642, 23.571], [9.589, 9.648, 22.182], [4.336, 2.642, 22.183], [6.871, 9.445, 19.914], [10.099, 1.469, 13.539], [6.862, 6.145, 21.987], [9.587, 6.145, 22.177], [0.375, 6.167, 18.525], [1.837, 2.679, 19.847], [5.719, 7.812, 20.375], [1.028, 9.704, 15.799], [8.118, 2.644, 23.573], [4.337, 9.641, 22.18], [6.863, 9.639, 21.989], [6.827, 4.396, 23.943], [1.577, 7.893, 23.94], [1.915, 2.629, 16.486], [1.613, 6.141, 21.984], [9.815, 0.98, 18.168], [5.57, 0.437, 16.135], [4.337, 6.142, 22.18], [0.201, 0.898, 22.472], [6.056, 0.885, 20.285], [2.949, 0.74, 19.748], [5.641, 4.47, 20.304], [1.739, 9.668, 19.876], [9.632, 4.404, 18.835], [9.269, 7.893, 23.992], [5.754, 2.731, 18.276], [0.204, 7.894, 22.468], [5.455, 7.892, 22.473], [2.868, 6.142, 23.568], [2.867, 2.644, 23.571], [4.017, 7.892, 23.996], [9.582, 7.884, 18.649], [2.868, 9.641, 23.57], [6.861, 2.643, 21.99], [6.824, 0.893, 23.943], [6.942, 6.156, 19.861], [7.005, 3.144, 14.688], [5.158, 4.299, 13.236], [0.395, 1.11, 16.364], [4.428, 5.116, 14.881], [2.89, 0.903, 16.167], [7.207, 5.593, 12.938], [0.047, 5.805, 14.896], [4.128, 10.495, 14.696], [2.973, 6.35, 17.621], [8.209, 7.845, 20.085], [6.166, 6.084, 14.983], [7.514, 6.213, 16.532], [9.152, 2.608, 15.061], [1.674, 10.246, 13.919], [4.368, 4.495, 18.307], [9.32, 4.537, 13.179], [8.635, 2.492, 18.838], [4.543, 0.929, 18.059], [8.424, 1.04, 16.582], [0.565, 2.9, 18.141], [4.886, 1.622, 13.562]]}, "structure_after_r2SCAN": {"cell_angstrom": [10.5, 10.5, 29.0], "elements": "O O O Si O Si Si Si O O O O O O Si O Si Si O O O O O O Si O Si O O Si Si Si O Si O O O Si Si O O O O O O O O Si O O O Si O Si O O O O O O Si O Si O Si O Si O Si O Si O O O O O O O Hf O O O O O O Hf Hf Hf O Hf O Hf O O Hf O O O O O O O O O O Hf O O Hf O O O O Hf O Hf Hf O O O O Hf O Hf O O Hf O O O Hf Hf O O Hf Hf Hf Hf O Hf Hf O O Hf O O O Sn O Dy Dy Dy O O O Sn Dy O Dy O O Dy O O O", "tags": "101000111111111001111000110001010101111100111011101011100000001001110000112112112122122211111222121211211222112211112222212112211111212222212221111111111111111111111", "positions_angstrom": [[6.307, 6.947, 11.4], [4.009, 0.845, 5.598], [1.472, 1.231, 11.738], [4.506, 9.771, 5.713], [3.148, 3.468, 6.066], [2.521, 4.906, 6.662], [3.508, 5.477, 9.601], [9.225, 2.952, 9.062], [2.596, 9.086, 16.048], [9.913, 5.398, 10.571], [7.996, 8.9, 12.428], [10.122, 10.081, 11.744], [1.966, 5.466, 10.132], [6.695, 9.443, 14.609], [2.175, 7.515, 16.191], [4.399, 2.02, 7.958], [7.486, 9.611, 5.905], [4.3, 2.658, 9.486], [0.553, 7.75, 15.92], [2.768, 2.511, 10.022], [7.713, 0.612, 11.03], [7.993, 0.663, 5.763], [10.472, 0.589, 6.148], [8.596, 8.468, 5.49], [6.97, 2.029, 10.842], [8.156, 7.136, 14.276], [9.773, 7.464, 6.046], [3.448, 8.718, 5.002], [9.188, 4.302, 8.176], [0.353, 0.622, 12.755], [3.411, 1.947, 6.661], [10.294, 4.798, 12.061], [0.634, 7.739, 5.157], [1.358, 2.529, 10.816], [2.069, 1.305, 7.319], [2.658, 6.728, 14.803], [0.676, 6.229, 12.378], [8.623, 9.784, 11.241], [0.755, 6.384, 10.677], [8.003, 3.032, 10.098], [2.666, 6.396, 5.954], [0.243, 10.16, 8.543], [8.822, 8.948, 9.836], [4.543, 4.24, 9.92], [0.924, 3.661, 11.934], [9.349, 5.873, 5.973], [5.608, 9.293, 9.928], [8.074, 8.798, 14.055], [0.669, 7.819, 9.983], [8.902, 1.745, 8.042], [5.524, 1.832, 10.151], [9.834, 4.478, 6.687], [3.97, 6.867, 10.312], [5.592, 3.009, 13.405], [0.153, 2.604, 9.733], [1.863, 9.152, 6.842], [10.144, 7.732, 7.623], [6.03, 9.548, 5.132], [9.42, 3.087, 5.882], [0.948, 4.583, 6.836], [9.185, 1.55, 6.441], [3.348, 5.159, 8.019], [5.441, 7.619, 10.246], [7.209, 9.273, 7.467], [2.166, 7.961, 5.728], [6.675, 2.908, 12.167], [10.186, 8.679, 8.978], [9.377, 9.482, 14.75], [1.078, 0.036, 7.204], [4.611, 9.432, 7.311], [5.838, 8.989, 8.266], [5.655, 7.423, 8.654], [2.258, 4.892, 19.732], [8.512, 5.093, 16.168], [0.952, 4.749, 23.764], [2.51, 3.003, 18.053], [3.235, 4.068, 15.912], [3.39, 1.24, 23.814], [6.728, 10.265, 16.48], [0.027, 9.848, 17.884], [0.987, 3.002, 21.807], [7.555, 4.807, 20.008], [0.95, 1.249, 23.76], [6.203, 8.244, 23.764], [-0.219, 1.295, 19.976], [4.828, 4.743, 22.29], [-0.42, 4.746, 22.288], [7.496, 6.492, 23.388], [-0.223, 4.57, 20.182], [6.325, 3.126, 19.689], [7.696, 8.354, 16.794], [1.327, 6.684, 19.611], [5.383, 9.893, 18.013], [3.393, 4.742, 23.814], [4.828, 1.241, 22.292], [8.641, 1.245, 23.816], [0.316, 4.039, 15.163], [0.989, 9.994, 21.806], [7.983, 10.295, 18.556], [8.644, 4.744, 23.814], [5.517, 6.21, 17.724], [2.295, 8.407, 19.56], [8.96, 2.997, 21.998], [7.927, 6.426, 18.285], [-0.213, 8.332, 20.165], [7.494, 9.992, 23.39], [8.964, 9.997, 22.0], [3.711, 2.992, 22.001], [6.294, 9.781, 19.739], [9.793, 1.653, 13.359], [6.238, 6.494, 21.805], [8.962, 6.494, 21.995], [-0.184, 6.504, 18.319], [1.262, 3.019, 19.68], [5.129, 8.16, 20.188], [0.602, 9.953, 15.748], [7.493, 2.994, 23.391], [3.713, 9.991, 21.998], [6.239, 9.988, 21.807], [6.203, 4.746, 23.761], [0.952, 8.243, 23.758], [1.44, 2.888, 16.346], [0.989, 6.491, 21.802], [9.274, 1.303, 18.007], [5.089, 0.743, 15.964], [3.713, 6.492, 21.998], [-0.423, 1.248, 22.291], [5.446, 1.223, 20.08], [2.362, 1.067, 19.57], [5.043, 4.807, 20.118], [1.176, 9.993, 19.721], [9.047, 4.717, 18.631], [8.644, 8.242, 23.811], [5.213, 3.059, 18.08], [-0.42, 8.243, 22.286], [4.831, 8.241, 22.291], [2.244, 6.491, 23.386], [2.243, 2.993, 23.389], [3.393, 8.241, 23.815], [9.011, 8.22, 18.515], [2.244, 9.99, 23.388], [6.236, 2.992, 21.808], [6.2, 1.243, 23.761], [6.348, 6.5, 19.693], [6.65, 3.478, 14.532], [4.805, 4.493, 13.064], [-0.085, 1.403, 16.216], [4.011, 5.322, 14.688], [2.424, 1.168, 16.043], [6.943, 5.651, 12.961], [-0.393, 6.051, 14.88], [3.653, 10.75, 14.536], [2.465, 6.617, 17.499], [7.619, 8.183, 19.931], [5.746, 6.28, 14.838], [7.026, 6.482, 16.405], [8.809, 2.807, 14.88], [1.318, 10.405, 13.88], [3.809, 4.815, 18.147], [9.078, 4.704, 13.104], [8.07, 2.789, 18.681], [4.029, 1.237, 17.898], [7.939, 1.328, 16.381], [0.016, 3.214, 17.967], [4.523, 1.852, 13.425]]}, "notes_on_the_results": {"known_limit": "Where our DFT code holds a lanthanide's 4f shell in the core, it uses pslibrary's PAW files with an added f projector. That projector was set by agreement with VASP, so a repeat in VASP isn't wholly independent. "}, "run_times": ["melt and quench of 2 cells with the learned potential PET-MAD, 64 runs (165 atoms): 2,145 to 5,283 s each on 4 vCPUs (AMD EPYC, Intel Xeon).", "r²SCAN relaxation in our DFT code, 126 runs (165 atoms): 118 to 1,327 s each on 16 vCPUs (AMD EPYC, Intel Xeon).", "HSE06 single point in our DFT code, 4 runs (165 atoms): 868 to 1,175 s each on 16 vCPUs (AMD EPYC, Intel Xeon)."]}